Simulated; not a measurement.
{"formula": "Rb2YPuO4", "space_group": "P2/m", "property": "relaxed structure and formation energy", "method": {"name": "r²SCAN", "program": "dft", "known_error": "On compounds of Pa to Cm in our tests, with or without rVV10, it missed over 50 measured formation enthalpies by 0.07 to 0.08 eV per atom and 147 volumes by 2.2% on average."}, "notes": ["A learned potential took the relaxation's first steps, and DFT finished it. No distortion of lower symmetry was looked for, except any that an order of spins or orbitals brings, so the crystal may be unstable against one.", "The values with spin–orbit coupling rest on a further run, with no atom moved and the spins started along c. All the others leave it out. With Pa to Cm we haven't tested the coupling's effect on the formation energy against measurement, and it can differ much between functionals and between programs.", "The hull is built from a list of measured and predicted phases of these elements, in the same method. Most of those were relaxed by a learned potential and then loosely by DFT, which in a few left the potential's cell as it was.", "In our tests the cohesive energies of 22 transition metals missed by 0.4 eV per atom on average, and a compound carries its elements' errors in proportion.", "In our tests the cohesive energies of Th to Cm missed by up to 1 eV per atom.", "The density takes Pu's mass number as 244.", "A label such as Rb1 counts that element's sites, in the structure's order.", "The formation energy is relative to bcc Rb, hcp Y (ferromagnetic in r²SCAN, unlike the real metal; the moments lower that metal by about 40 meV per Y atom), distorted δ-Pu (not its usual form, antiferromagnetic in r²SCAN, unlike the real metal) and O₂ molecules.", "Our list of phases has no other structure of this formula, so none was compared.", "A partly filled 5f shell has several states in r²SCAN, and a calculation can end in one that is up to 0.1 eV per atom above the lowest, with another gap and another ranking of the magnetic orders.", "The moments on plutonium are the spins alone, without the orbital moment, which opposes the spin and is usually as large or larger. The real moments on plutonium, and their order, may be quite different, or they may vanish. With five 5f electrons plutonium's real moment is about 1 μB at most, and with six it is zero, so a larger spin here doesn't mean a larger real moment.", "Plutonium has no stable isotope, so this crystal is radioactive.", "Its gap is called direct or indirect in the zone of the magnetic cell, which is 4 times as large as the crystal's primitive cell and folds its bands. r²SCAN puts the filled 5f levels of plutonium too high and the empty ones too low, so the real gap may be much wider than r²SCAN's, as it was by 1.5 to 2 eV in our tests of three dioxides.", "With spin–orbit coupling a gap in r²SCAN is usually too narrow, so it needn't be nearer the real one than the gap without.", "r²SCAN can choose the wrong magnetic order, or give one to a crystal that really has none."], "caution": "Some of these results are doubtful; see the notes after them.", "structure": {"cell": {"a": 6.183, "b": 3.536, "c": 6.828, "beta": 107.58}, "sites": [["Rb", "1a", 0, 0, 0], ["Rb", "1e", 0.5, 0.5, 0], ["Y", "1f", 0, 0.5, 0.5], ["Pu", "1g", 0.5, 0, 0.5], ["O", "2m", 0.2184, 0, 0.6771], ["O", "2n", 0.2652, 0.5, 0.3219]], "relaxed_in": "r²SCAN", "before_relaxation": {"source": "a calculated one from the Alexandria database", "space_group": "P2/m", "cell": {"a": 6.181, "b": 3.565, "c": 6.879, "beta": 107.42}, "sites": [["Rb", "1a", 0, 0, 0], ["Rb", "1e", 0.5, 0.5, 0], ["Y", "1f", 0, 0.5, 0.5], ["Pu", "1g", 0.5, 0, 0.5], ["O", "2m", 0.2208, 0, 0.677], ["O", "2n", 0.272, 0.5, 0.3247]]}}, "values": {"formation_energy_eV_per_atom": -2.81, "energy_above_hull_meV_per_atom": 15, "cohesive_energy_eV_per_atom": 5.34, "band_gap_eV": 0.79, "gap_is_direct": false, "least_direct_gap_eV": 0.83, "density_g_per_cm3": 6.63, "volume_Å3_per_atom": 17.78, "magnetic_order": "antiferromagnetic", "kind_of_order_is_decided_in_this_method": true, "net_moment_μB_per_formula_unit": 0.0, "formation_energy_with_spin_orbit_eV_per_atom": -2.802, "band_gap_with_spin_orbit_eV": 0.57, "dimensions_of_bonding": 3, "is_polar": false, "nearest_neighbours_Å": {"Y–O": 2.32, "Pu–O": 2.38, "Rb–O": 2.91}, "neighbours": {"Rb1": "6 O at 2.91 Å", "Rb2": "6 O (4 at 2.95 and 2 at 2.98 Å)", "Y": "6 O (2 at 2.32 and 4 at 2.33 Å) [YO₆ octahedron, angles 81 to 99°]", "Pu": "6 O (4 at 2.38 and 2 at 2.40 Å) [PuO₆ octahedron, angles 80 to 100°]", "O1": "2 Y at 2.33 Å, 1 Pu at 2.40 Å and 3 Rb (1 at 2.91 and 2 at 2.95 Å)", "O2": "1 Y at 2.32 Å, 2 Pu at 2.38 Å and 3 Rb (2 at 2.91 and 1 at 2.98 Å)"}, "shortest_distances_of_other_pairs_Å": {"Rb–Rb": 3.54, "Y–Y": 3.54, "Pu–Pu": 3.54, "Y–Pu": 3.56, "Rb–Y": 3.84, "Rb–Pu": 3.84}, "lowest_mixture_of_other_formulas": [{"formula": "RbYO2", "space_group": "P6_3/mmc", "share_of_atoms": 0.5, "formation_energy_eV_per_atom": -2.957, "structure_is_by_analogy": true}, {"formula": "Pu13O24", "space_group": "P1", "share_of_atoms": 0.308, "formation_energy_eV_per_atom": -3.567, "structure_is_by_analogy": true}, {"formula": "Rb2PuO3", "space_group": "C2/m", "share_of_atoms": 0.1, "formation_energy_eV_per_atom": -2.475, "structure_is_by_analogy": true}, {"formula": "Rb", "share_of_atoms": 0.092}], "energy_above_that_mixture_meV_per_atom": 15}, "notes_on_the_results": {"notes": ["Through its 6 O, Y shares edges with 2 Y and 4 Pu. Through its 6 O, Pu shares edges with 4 Y and 2 Pu. That count leaves out Rb.", "Its band edges weren't searched for again with spin–orbit coupling, so its gap with that may be too wide."]}, "run_times": {"relaxation_and_ground_state": ["The learned potential PET-OMat, first guess at the structure, which DFT may not use (8 atoms): 12 s on 4 vCPUs (AMD EPYC).", "r²SCAN single point, 13 runs (spin-polarised): from 26 s (16 atoms, 48 k-points, light settings) to 71 s (16 atoms, 40 k-points, light settings) on 4 vCPUs (Intel Xeon), summing to 8.9 min.", "r²SCAN single point, 8 runs (spin-polarised): from 19 s (8 atoms, 270 k-points) to 92 s (32 atoms, 72 k-points) on 16 vCPUs (Intel Xeon), summing to 5.6 min.", "r²SCAN relaxation, 2 runs (spin-polarised): 64 s (8 atoms, 140 k-points, 7 steps) and 7.2 min (32 atoms, 40 k-points, 6 steps) on 16 vCPUs (Intel Xeon).", "r²SCAN single point with band energies, 4 runs (32 atoms, spin-polarised): from 96 s (72 k-points, bands at 36 k-points) to 4.2 min (72 k-points, bands at 108 k-points) on 16 vCPUs (Intel Xeon), summing to 9.8 min.", "r²SCAN+SOC single point with band energies (32 atoms, 20 k-points, bands at 12 k-points): 9.8 min on 16 vCPUs (Intel Xeon).", "Together these used 9.5 vCPU-hours."]}}